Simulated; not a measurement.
{"film": "amorphous InGaZnO₄ of low density (5.24 g/cm³)", "defect": "one added H", "method": "Plane-wave PAW DFT in VASP 6.6.1, with the potentials In_d, Ga_d_GW, Zn, O and H, at 450 eV, in a periodic amorphous cell of about 72 metal atoms, made self-consistent at the one k-point (¼, ¼, ¼). Each run begins with a rough one in PBEsol, which in a charged cell gives a BRMIX warning, as it starts from neutral atoms. Every run is a single point at a structure that r²SCAN relaxed in our DFT code, in a cell that a learned potential had quenched. A defect's structure is a minimum from a search about one site. It needn't be the lowest there, nor its charge the stable one. The cell has one defect for about 100 O, and a uniform background cancels any charge. Its O are matched to the perfect film's by the least movement, which also names any vacant site, and a distance from the defect is from the nearest of that site and its H. r²SCAN and LAK are meta-GGAs, and HSE06 is a screened hybrid. A shift is a core electron's binding energy, as XPS sees it, less its element's mean in the perfect cell. An initial-state shift has no hole, and is that of the depth of r²SCAN's 1s level, for the metals too. A shift with the hole comes from the cost in total energy of taking an electron from one atom's O 1s, In 3d, Ga 2p or Zn 2p shell and out of the cell, while the valence electrons relax, without spin, and the atoms and the other core electrons are held. That cost less the 1s level's depth is set against its mean over eight O, or two atoms of that metal, drawn at random from the perfect cell, and the difference is added to the initial-state shift. A defect's cell is aligned with the perfect one on the levels of the half of the atoms that lie furthest from the defect. The atoms described are any hydroxyl's O, the nearest metal to any H on metal and, where electrons are trapped, the nearby metal or pair of metals whose spheres gain most s electrons in r²SCAN. Beside an H, those must also match the metals that hold the electrons in our DFT code. If that leaves no O or no metal, the most changed one is added, which is that within 4 Å whose 1s level the defect moves most, up or down. In, Ga and Zn count as bonded to O within 2.65, 2.35 and 2.5 Å, and to H within 2.45, 2.2 and 2.25, and H to O within 1.3.", "film's_making": "The film is modelled by 8 cubic, periodic and stoichiometric cells of 168 atoms, with no surface and no hydrogen of their own. A learned potential cooled each from a melt, at 10 K/ps from 1,900 to 700 K, in a swollen box that it then released, which left it less dense, with wider voids. r²SCAN relaxed the cells to zero pressure, though a cube keeps a shear stress of about 1 GPa, and aged them: it put a vacancy (neutral, and +2) or a proton at each O, or a hydride beside each metal atom, relaxed, undid that and relaxed again, and kept any form that was over 0.04 eV lower with no O–O or metal–metal bond. A wider search can still find lower ones. A sputtered or ALD film isn't made so, and its structure may differ.", "known_errors": "An initial-state shift can have the wrong sign beside a defect: in our first 450 or so defects, r²SCAN's hole added 0.4 to 1.0 eV at a hydroxyl, and took 0.3 to 1.0 eV from a metal with trapped electrons, 0.2 ± 0.1 from a hydride's metal and 0.1 ± 0.2 from an O beside a vacancy. Beside a charged defect that was alone, with no free carriers, the shifts would be roughly 0.2 eV higher for each positive charge and lower for each negative one, which can be 100% of them, and that isn't added. The few drawn atoms leave the zero of the shifts with a hole unsure by about 0.04 eV, or 8% of a shift of 0.5 eV. In five defects' cells, a cutoff of 600 eV or four k-points moved r²SCAN's shifts by at most 0.01 eV, or 2% of their mean size. Between gases, such shifts were within about 5% of those of PySCF with all electrons, though each metal had only two or three gases. No larger cell was tried, and no second code has repeated a film.", "lab_check": "Against hydroxyls' measured O 1s shifts in eight crystalline hydroxides and oxyhydroxides, r²SCAN's were 14% (0.16 eV) off on average, mostly too small, which passes our bar of 25%. LAK's and HSE06's were 12% off. In amorphous InGaZnO₄, ZnGa₂O₄ and ZnAl₂O₄, seven separations of O 1s from a metal's line, less the same in that metal's own oxide, were 92% (0.23 eV) off in r²SCAN, which misses that bar, though the sources themselves scatter by 0.1 to 0.3 eV. The shifts of metal–metal bonds in GaSe and InSe had the right sign and were 33% too small, but are too few for a test. No shift at a vacancy or a hydride was checked.", "series": "XPS shifts: added H atoms in amorphous InGaZnO₄ of low density (5.24 g/cm³)", "cell": {"name": "cell 8, site 78", "atoms_with_no_defect": "In24 Ga24 Zn24 O96", "side_Å": 13.34, "film's_density_g/cm³": 5.24}, "charge": "+1", "hydrogen_is": "a hydroxyl", "atoms_within_4_Å_of_the_defect_or_described_below,_by_their_numbers_in_this_cell,_xyz_in_Å": "H 168: 0.00 0.00 0.00; O 84: -0.47 0.81 -0.25; Ga 30: -0.07 2.25 0.98; O 112: 0.36 1.14 2.42; Zn 66: 0.79 1.22 -2.30; O 78: 2.16 0.02 -1.71; O 116: -2.33 -1.51 -0.46; O 122: -0.24 -2.33 1.57; In 12: -2.75 0.73 0.38; O 147: -0.35 -0.49 -2.89; Ga 37: -1.93 -0.81 -2.11; In 15: -0.44 -0.78 2.87; O 134: 0.58 -2.87 -0.97; Zn 64: 1.32 -1.63 -2.28; Zn 50: -1.19 -3.08 0.11; O 129: -2.35 -0.03 2.34; In 6: 1.73 -2.73 1.06; O 151: -1.85 2.73 1.05; O 98: -2.93 0.79 -1.80; Ga 43: 3.54 -0.09 -0.52; O 149: 1.13 3.42 0.21; O 166: 3.33 -1.72 0.29; O 133: 3.52 1.49 0.42; O 115: -0.46 2.52 -2.87", "about_this_form": ["A wider search in r²SCAN has since found a lower form at this site and charge."], "atoms": [{"line": "O 1s of atom 84", "is": "a hydroxyl's O", "neighbours_(and_how_many_O_each_metal_has)": "Ga at 1.93 Å (4 O), In at 2.36 Å (6 O), Zn at 2.44 Å (5 O); H at 0.967 Å", "from_the_defect_Å": 0.97, "in_the_perfect_film": "Ga at 1.85 Å (4 O), Zn at 1.98 Å (4 O), In at 2.17 Å (6 O)", "moved_from_there_Å": 0.1, "initial-state_shift_in_r²SCAN_eV": 1.23, "of_which_the_change_from_the_perfect_film_eV": 1.69, "shift_with_the_hole_eV": {"r²SCAN": 2.03, "LAK": 2.18, "HSE06": 2.05}}, {"line": "Ga 2p of atom 30", "is": "the most changed metal within 4 Å", "neighbours": "O at 1.85, 1.85, 1.86 and 1.93 Å; nearest metal Ga at 3.02 Å", "from_the_defect_Å": 2.45, "in_the_perfect_film": "O at 1.85, 1.87, 1.87 and 1.88 Å; nearest metal In at 2.98 Å", "moved_from_there_Å": 0.07, "initial-state_shift_in_r²SCAN_eV": 0.56, "of_which_the_change_from_the_perfect_film_eV": 0.52, "shift_with_the_hole_eV": {"r²SCAN": 0.57, "LAK": 0.62, "HSE06": 0.6}}], "other_atoms_within_4_Å": {"columns": "the atom (and its neighbours), its distance from the defect in Å, its initial-state shift in r²SCAN, and the change in that from the perfect film, in eV", "rows": ["O 112 (InGa2) 2.70 0.39 0.23", "Zn 66 (5 O, was 4 O) 2.72 0.32 0.41", "O 78 (GaZn2) 2.76 -0.02 0.13", "O 116 (In2GaZn) 2.82 0.42 0.18", "O 122 (In2Zn) 2.82 -0.10 0.14", "In 12 (6 O) 2.87 0.89 0.38", "O 147 (GaZn3) 2.95 0.46 0.14", "Ga 37 (4 O) 2.98 0.45 0.19", "In 15 (5 O) 3.01 0.10 0.13", "O 134 (InGaZn2) 3.08 0.34 0.07", "Zn 64 (4 O) 3.10 0.14 0.05", "Zn 50 (4 O) 3.30 0.11 0.14", "O 129 (In3) 3.32 0.22 0.17", "In 6 (6 O) 3.40 0.15 0.05", "O 151 (InGa2) 3.46 0.29 0.35", "O 98 (In3Ga) 3.53 0.74 0.20", "Ga 43 (4 O) 3.58 -0.03 0.06", "O 149 (InGaZn2) 3.61 0.52 0.11", "O 166 (InGaZn) 3.76 0.04 0.02", "O 133 (Ga2Zn) 3.84 0.40 0.06", "O 115 (InGaZn) 3.85 0.01 0.10"]}, "initial-state_shifts_in_r²SCAN_of_the_cell's_95_O_other_than_a_hydroxyl's": {"mean_change_from_the_perfect_film_of_the_13_within_4_Å_eV": 0.15, "greatest_eV": {"here": 0.79, "at_the_same_sites_in_the_perfect_film": 0.76}, "number_over_+0.8_eV": {"here": 0, "at_the_same_sites_in_the_perfect_film": 0}}, "rough_addition_to_the_shifts_beside_the_defect_if_it_were_alone,_with_no_background_or_free_carriers,_as_a_point_charge_in_the_film's_calculated_static_permittivity_eV": 0.25, "mean_seconds_for_one_hole_on_16_vCPUs,_with_the_last_two_starting_from_r²SCAN's_orbitals": {"the start in PBEsol": 276, "r²SCAN": 440, "LAK": 538, "HSE06": 2887}, "run_times": ["r²SCAN ground state, with core levels and field gradients, in VASP, 2 runs (168 to 169 atoms): 573 to 863 s each on 16 vCPUs (AMD EPYC).", "single points with a core hole in r²SCAN, then LAK, then HSE06, in VASP, 2 runs (169 atoms): 3,172 to 5,112 s each on 16 vCPUs (AMD EPYC).", "LAK ground state, with core levels and field gradients, in VASP (169 atoms): 1,149 s on 16 vCPUs (Intel Xeon).", "HSE06 ground state, with core levels and field gradients, in VASP (169 atoms): 3,889 s on 16 vCPUs (Intel Xeon)."]}